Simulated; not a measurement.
{"formula": "Ca4Al2Si2O11", "space_group": "C2", "property": "point defect", "of": {"defect": "Ca vacancy", "site": ["Ca", "2a", 0, 0, 0]}, "method": {"name": "HSE06 supercell at one k-point, with the atoms held where r²SCAN left them after a search in PBEsol, and corrected for its size", "program": "VASP 6.6.1, with our DFT code for the band gap and the permittivities, and pydefect 0.10.1 for the correction", "known_error": "This sort of defect wasn't checked systematically, but donors' levels deeper than 0.1 eV were 0.3 eV from measured ones on average, and anion vacancies' 0.5 eV; it binds localised holes less deeply than our study in r²SCAN, by up to 2 eV in the widest gaps."}, "notes": ["At a charge of 0 or above, the vacancy's holes can bond the anions around it in many ways. So further starting structures brought those anions together, or moved one towards the empty site. The most promising new structures, if any, were also relaxed in r²SCAN, and count where it finds them clearly lower. A still lower one isn't ruled out.", "Only the nearest neighbours are listed, so longer bonds may be left out.", "The remaining notes are on the crystal's structure and ground state.", "The gap in r²SCAN is typically 20 to 30% too narrow, by our tests."], "caution": "Some of these results are doubtful; see the notes after them.", "structure": {"cell": {"a": 9.146, "b": 5.206, "c": 9.125, "beta": 109.52}, "sites": [["Ca", "2a", 0, 0, 0], ["Ca", "2b", 0, 0.5685, 0.5], ["Ca", "4c", 0.2382, 0.5061, 0.2215], ["Al", "4c", 0.1277, 0.507, 0.8793], ["Si", "4c", 0.1095, 0.0157, 0.3389], ["O", "2a", 0, 0.5334, 0], ["O", "4c", 0.0163, 0.7931, 0.7535], ["O", "4c", 0.0203, 0.2893, 0.2812], ["O", "4c", 0.1662, 0.9541, 0.5193], ["O", "4c", 0.2249, 0.2251, 0.9906], ["O", "4c", 0.2483, 0.9957, 0.2622]], "relaxed_in": "r²SCAN", "starting_structure": "a calculated one from the Materials Cloud three-dimensional crystals database, as copied in the data set Massive Atomic Diversity"}, "values": {"host_band_gap_eV": 6.57, "stable_charges": [0, -1, -2], "transition_levels": [{"charges": "0/-1", "above_valence_band_eV": 0.54, "below_conduction_band_eV": 6.03}, {"charges": "-1/-2", "above_valence_band_eV": 1.15, "below_conduction_band_eV": 5.42}]}, "ground_state": {"method": "r²SCAN", "program": "our DFT code", "energy_above_hull_meV_per_atom": 34, "magnetic_order": "none"}, "notes_on_the_results": {"notes": ["Charges from +2 to −2 were calculated, in a supercell of 76 atoms whose images lie 10.4 Å apart. There, at one mean-value k-point, away from Γ, VASP relaxed 52 defect structures with PBEsol, and then, with r²SCAN, the best at each charge that the defect held. A relaxation stops, often at its first step in the second functional, once it is predicted to gain under 4 meV more in the first or 8 meV in the second, and that gain is counted. One that runs out of steps may have up to 50 meV left. The size correction (after Kumagai and Oba) uses a static permittivity of 11.6 to 19.1 by axis. Of three sites it is on the one that is lowest at a charge of −2, by 0.72 and 0.85 eV in PBEsol. Its other charges were started only there, and on another site its levels may differ.", "VASP then ran HSE06 on three of the defect's structures and on the perfect cell, with the atoms held. Those are the states that were stable in r²SCAN or might become so, and the hybrid hasn't tested any other charge. The valence-band top is the perfect cell's highest level, moved by r²SCAN's step from its k-point to the true top, and the gap of 6.6 eV is HSE06's by our DFT code.", "As the Fermi level rises through the gap, the defect's charge goes from 0 to −1, then −2. (0/−1) lies 0.54 eV above the valence-band top and 6.03 eV below the conduction-band bottom. (−1/−2) lies 1.15 eV above the valence-band top and 5.42 eV below the conduction-band bottom. No positive state was found to be stable in the gap.", "Counting from the valence-band top, the study from r²SCAN's energies, in the same gap, has (0/−1) not settled; (−1/−2) at 1.80 eV. That study's energy at a charge of −1 isn't plain r²SCAN's, whose self-interaction tends to spread a carrier. The trapped hole's energy is taken from its orbital, as calculated in the same structure without that carrier.", "At a charge of −2, its 10 nearest O (at first 2.39 to 2.87 Å away) move about 0.1 Å outwards, and its 2 nearest Si (at first 2.92 Å away) move about 0.1 Å inwards. At a charge of −1, with one unpaired electron and 65% of the atoms' spin on one O, its 10 nearest O (at first 2.39 to 2.87 Å away) move by up to 0.2 Å outwards, and its 2 nearest Si (at first 2.92 Å away) move about 0.1 Å inwards. At a charge of 0, one O atom nearby moves 1.1 Å, and then has 1 O at 1.53 Å and 1 Al at 1.87 Å.", "At a charge of 0, HSE06 leaves a force of 0.8 eV/Å, net of any in the perfect cell, on an atom, so that state might gain up to some tenths of an eV by relaxing. With self-interaction taken out, the study in r²SCAN traps a hole 1.80 eV from the valence-band top, at a charge of −1. Methods can differ by half an eV or more on such a carrier, even on one structure.", "HSE06 often makes so wide a gap too narrow, by a few tenths of an eV or, in the widest, by over 2 eV, so levels may lie further from one edge or both than is given, and one just inside the true gap may be missed."]}, "run_times": {"this_property": ["Our DFT code, r²SCAN single point (19 atoms, 64 k-points): 16 s on 4 vCPUs (AMD EPYC).", "Our DFT code, HSE06 single point with band energies (19 atoms, 24 k-points, bands at 1 k-point): 52 s on 16 vCPUs (AMD EPYC).", "Our DFT code, r²SCAN single point with band energies (19 atoms, 98 k-points, bands at 4 k-points): 20 s on 4 vCPUs (AMD EPYC).", "Our DFT code, r²SCAN DFPT Γ-point phonons, permittivity and Born charges with their ground state (19 atoms, 64 k-points, further k-points of its own for the field's response): 36 s on 16 vCPUs (AMD EPYC).", "pydefect, finite-size charge corrections, 51 runs: 1 to 4 s each on 4 vCPUs, summing to 2.3 min.", "Its runs, timed or not, include those on the perfect crystal, and the semilocal search for the defect's structures."]}}